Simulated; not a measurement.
{"formula": "TlBa2NpO6", "space_group": "C2/m", "property": "band gap", "method": {"name": "HSE06, without phonons or spin–orbit coupling, but for the values that name the coupling", "program": "dft", "known_error": "In our three tests on gaps that end in an empty f level, HSE06 without spin–orbit coupling lay 0 to 1.1 eV above the measured optical gap."}, "notes": ["The change that spin–orbit coupling makes to the gap is from HSE06 made self-consistent with it.", "Coordinates of k are in the reciprocal axes of the conventional cell."], "values": {"band_gap_eV": 2.18, "gap_type": "indirect, but nearly direct", "valence_top_at": "Γ", "conduction_bottom_at": "zone-boundary point k = (0.5, 0.5, −0.5)", "least_direct_gap_eV": 2.19, "least_direct_gap_at": "Γ", "band_gap_with_spin_orbit_eV": 1.95, "gap_type_with_spin_orbit": "indirect", "least_direct_gap_with_spin_orbit_eV": 2.01}, "structure": {"cell": {"a": 10.899, "b": 6.211, "c": 6.478, "beta": 123.06}, "sites": [["Tl", "2a", 0, 0, 0], ["Ba", "4i", 0.2474, 0, 0.7302], ["Np", "2d", 0, 0.5, 0.5], ["O", "4i", 0.3016, 0, 0.1839], ["O", "8j", 0.0723, 0.2748, 0.3653]], "relaxed_in": "r²SCAN", "starting_structure": "a calculated one from the Alexandria database"}, "ground_state": {"method": "r²SCAN", "program": "dft", "energy_above_hull_meV_per_atom": 84, "band_gap_eV": 0.73, "band_gap_with_spin_orbit_eV": 0.6, "magnetic_order": "none"}, "notes_on_the_results": {"notes": ["The coupling changes the ground state's gap by at most a third, and on average narrows its direct gaps by under a third of the least one, so the bands are taken not to be inverted by it."]}, "run_times": {"this_property": ["HSE06 single point with band energies, 2 runs (10 atoms, bands at 6 k-points): 2.6 min (100 k-points) and 3.0 min (60 k-points) on 16 vCPUs (Intel Xeon).", "HSE06+SOC single point with band energies (10 atoms, 60 k-points, bands at 3 k-points): 8.8 min on 16 vCPUs (Intel Xeon).", "Together these used 3.8 vCPU-hours."]}}